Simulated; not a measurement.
{"formula": "SrAu4", "space_group": "I4/mmm", "property": "Mössbauer parameters", "of": {"nucleus": "197Au"}, "method": {"name": "r²SCAN", "program": "dft", "known_error": "Those of linear gold(I) were 11 to 38% too small, and those of square-planar gold(III) up to 1.9 mm/s off, most of all where the measured one is near zero."}, "notes": ["Spin–orbit coupling is left out, which can move the gradients at and beside Au. In our tests it moved some heavy elements' by next to nothing, and Bi's in Bi₂Se₃ by over half.", "The line was fitted to shifts from −1.47 to +2.45 mm/s, so one outside that range may be further off."], "values": {"sites": {"Au": {"isomer_shift_mm_per_s": null, "quadrupole_splitting_mm_per_s": -1.94, "Vzz_1e21_V_per_m2": -18.2, "asymmetry": 0.2, "Vzz_axis": "at right angles to c (towards a neighbouring Au)"}}}, "structure": {"cell": {"a": 6.571, "c": 5.081}, "sites": [["Sr", "2a", 0, 0, 0], ["Au", "8j", 0.2011, 0.5, 0]], "relaxed_in": "r²SCAN", "starting_structure": "a guess, made by putting other elements into another crystal's structure, and relaxing or resizing it with learned potentials"}, "ground_state": {"method": "r²SCAN", "program": "dft", "energy_above_hull_meV_per_atom": 61, "magnetic_order": "none"}, "notes_on_the_results": {"notes": ["The parameters are for atoms at rest. Velocities are for the γ ray of 77.3 keV. The splitting has the sign of eQVzz, for the ground level's tabulated quadrupole moment Q of +547 mb (Stone, IAEA, INDC(NDS)-0833, 2021).", "At Au the isomer shift comes out as +2.86 mm/s.", "By Löwdin's projections in the DFT code, Au's d orbitals hold 9.75 electrons, and dxy + dx²−y² − (dxz + dyz)/2 − dz² is +0.05, with z along the axis of Vzz. These counts move charge from anions to cations, so they compare only between sites with like neighbours, and to about 0.03 electron. A positive imbalance makes Vzz more positive, but uneven p orbitals, which aren't counted, often outweigh it.", "The isomer shift is against a source in Pt, from the density at the nucleus by a straight line that is fitted to the measured shifts of 12 sites. It misses those by nearly a fifth of their range, so the shift isn't given as a value."]}, "run_times": {"this_property": ["r²SCAN single point with electric field gradients (5 atoms, 16×16×16 k-mesh): 62 s on 4 vCPUs (Intel Xeon).", "r²SCAN single point with electric field gradients on a coarser k-mesh as a check (5 atoms, 13×13×13 k-mesh): 33 s on 4 vCPUs (Intel Xeon).", "r²SCAN single point (5 atoms, 768 k-points): 12 s on 4 vCPUs (Intel Xeon).", "Together these used 7.1 vCPU-minutes."]}}